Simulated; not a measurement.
{"material": "amorphous Ti₀.₇Y₀.₃O₁.₈₅ on GaN", "family": "amorphous insulators on GaN and silicon carbide", "design": {"channel": "GaN", "host": "Ti", "guest": "Y", "share": 0.3, "nitrogen": 0}, "what": "one periodic stack of amorphous Ti₀.₇Y₀.₃O₁.₈₅ and GaN(0001), with two interfaces", "formula": "Ga120Ti28Y12H18N120O83", "method": "Quenched from the melt with the learned potential PET-MAD, and partly relaxed in r²SCAN with the channel's inner planes held. The barriers use this stack's line-up, HSE06 edges for the channel, and dielectric-dependent PBE0 edges for the vibrating glass. The channel is two mirrored halves, whose backs are capped with hydrogen and face each other across a gap.", "check_against_measurements": {"summary": "Barriers for holes were compared with 18 photoemission values from three groups, mostly of simple oxides on GaN. A change of insulator within one group's values was 0.63 eV off, against 1.03 eV for predicting no change, but among the metal oxides alone it was hardly better than predicting no change. Barriers for electrons failed the same check (1.6 eV off, no better than no change), and oxynitrides, the interface's own dipole and the other properties are unchecked.", "properties": {"barrier for holes": {"bar": "missed, with an error in a change of 0.63 eV, where 0.5 was allowed and predicting no change gives 1.03", "least_change_taken_as_resolved": "0.65 eV"}}, "failed": {"barrier for electrons": "an error in a change of 1.63 eV, against a bar of 0.50 and 1.60 for predicting no change"}}, "known_limit": "Against 12 measured cases on GaN and SiC, ten of this method's conduction edges were within about 0.8 eV, as often high as low. MgO's was about 3 eV too low, and that of an oxide of Al and Ti 1.5 eV too high. So a change in the barrier for electrons between insulators was no better than predicting none.", "caveats": ["By our own rule, a cell is partly crystallised if its cations' strongest Bragg peak is over half a perfect crystal's. Glassy ones have 0.15 to 0.4 of it, and some lie between.", "The hybrid's gaps of these glasses can miss those of real films by about 2 eV either way. Silica's is 9.9 eV against a measured 8.9 (Afanas'ev and Stesmans, 2000), and MgO's barriers on GaN are 2.3 eV for holes and 0.1 for electrons, against a measured 1.2 and 2.8 (Supardan and colleagues, 2019)."], "against_photoemission": "This very pair wasn't compared. In the check's TiO₂ on GaN, the insulator's conduction edge over the channel's valence edge is 0.53 eV above one group's measured value, and the barrier for holes is 0.34 eV above one group's measured value. This design may miss by another amount.", "quench_ps": 13.8, "partly_crystallised": false, "strongest_bragg_peak_of_the_cations": 0.218, "barriers_ev": {"electrons": 0.688, "holes": 1.064}, "r2scan_gap_at_one_k_point_ev": 2.396, "largest_force_left_ev_angstrom": 0.154, "structure_from_learned_potential": {"lattice_angstrom": [[9.567, 5.524, 0.0], [-9.567, 5.524, 0.0], [0.0, 0.0, 45.642]], "sites_fractional": [["Ga", 0.0032, 0.5034, 0.615], ["Ga", 0.1665, 0.8346, 0.6141], ["Ga", 0.9987, 0.0061, 0.6186], ["Ga", 0.1704, 0.336, 0.616], ["Ga", 0.3364, 0.6686, 0.6108], ["Ga", 0.3327, 0.1601, 0.6164], ["Ga", 0.5005, 0.5007, 0.6114], ["Ga", 0.6661, 0.8334, 0.6133], ["Ga", 0.5042, 0.9998, 0.6144], ["Ga", 0.6677, 0.3332, 0.6121], ["Ga", 0.8274, 0.6639, 0.6158], ["Ga", 0.8356, 0.1718, 0.6159], ["N", 0.167, 0.668, 0.6002], ["N", 0.3354, 0.9976, 0.6002], ["N", 0.1689, 0.1675, 0.6025], ["N", 0.3323, 0.4988, 0.5991], ["N", 0.5014, 0.8355, 0.5989], ["N", 0.4972, 0.3288, 0.6006], ["N", 0.667, 0.6679, 0.5992], ["N", 0.8348, 0.0044, 0.6017], ["N", 0.6688, 0.167, 0.6002], ["N", 0.8361, 0.5025, 0.6004], ["N", 0.996, 0.8353, 0.603], ["N", 0.0048, 0.3369, 0.6011], ["Ga", 0.166, 0.6667, 0.5575], ["Ga", 0.3339, 0.9998, 0.5579], ["Ga", 0.1669, 0.1666, 0.559], ["Ga", 0.3323, 0.4988, 0.557], ["Ga", 0.5006, 0.8343, 0.5569], ["Ga", 0.4988, 0.3316, 0.5577], ["Ga", 0.6673, 0.6672, 0.5572], ["Ga", 0.8345, 0.0013, 0.5586], ["Ga", 0.6673, 0.1661, 0.5577], ["Ga", 0.8344, 0.5011, 0.5578], ["Ga", 0.9989, 0.8341, 0.5591], ["Ga", 0.0009, 0.3339, 0.5584], ["N", 0.0, 0.5, 0.5438], ["N", 0.1667, 0.8333, 0.5438], ["N", 0.0, 0.0, 0.5438], ["N", 0.1667, 0.3333, 0.5438], ["N", 0.3333, 0.6667, 0.5438], ["N", 0.3333, 0.1667, 0.5438], ["N", 0.5, 0.5, 0.5438], ["N", 0.6667, 0.8333, 0.5438], ["N", 0.5, 0.0, 0.5438], ["N", 0.6667, 0.3333, 0.5438], ["N", 0.8333, 0.6667, 0.5438], ["N", 0.8333, 0.1667, 0.5438], ["Ga", 0.0, 0.5, 0.5009], ["Ga", 0.1667, 0.8333, 0.5009], ["Ga", 0.0, 0.0, 0.5009], ["Ga", 0.1667, 0.3333, 0.5009], ["Ga", 0.3333, 0.6667, 0.5009], ["Ga", 0.3333, 0.1667, 0.5009], ["Ga", 0.5, 0.5, 0.5009], ["Ga", 0.6667, 0.8333, 0.5009], ["Ga", 0.5, 0.0, 0.5009], ["Ga", 0.6667, 0.3333, 0.5009], ["Ga", 0.8333, 0.6667, 0.5009], ["Ga", 0.8333, 0.1667, 0.5009], ["N", 0.1667, 0.6667, 0.4869], ["N", 0.3333, 1.0, 0.4869], ["N", 0.1667, 0.1667, 0.4869], ["N", 0.3333, 0.5, 0.4869], ["N", 0.5, 0.8333, 0.4869], ["N", 0.5, 0.3333, 0.4869], ["N", 0.6667, 0.6667, 0.4869], ["N", 0.8333, 1.0, 0.4869], ["N", 0.6667, 0.1667, 0.4869], ["N", 0.8333, 0.5, 0.4869], ["N", 0.0, 0.8333, 0.4869], ["N", 1.0, 0.3333, 0.4869], ["Ga", 0.1667, 0.6667, 0.444], ["Ga", 0.3333, 1.0, 0.444], ["Ga", 0.1667, 0.1667, 0.444], ["Ga", 0.3333, 0.5, 0.444], ["Ga", 0.5, 0.8333, 0.444], ["Ga", 0.5, 0.3333, 0.444], ["Ga", 0.6667, 0.6667, 0.444], ["Ga", 0.8333, 1.0, 0.444], ["Ga", 0.6667, 0.1667, 0.444], ["Ga", 0.8333, 0.5, 0.444], ["Ga", 0.0, 0.8333, 0.444], ["Ga", 1.0, 0.3333, 0.444], ["N", 0.0, 0.5, 0.43], ["N", 0.1667, 0.8333, 0.43], ["N", 0.0, 0.0, 0.43], ["N", 0.1667, 0.3333, 0.43], ["N", 0.3333, 0.6667, 0.43], ["N", 0.3333, 0.1667, 0.43], ["N", 0.5, 0.5, 0.43], ["N", 0.6667, 0.8333, 0.43], ["N", 0.5, 0.0, 0.43], ["N", 0.6667, 0.3333, 0.43], ["N", 0.8333, 0.6667, 0.43], ["N", 0.8333, 0.1667, 0.43], ["Ga", 0.0, 0.5, 0.3871], ["Ga", 0.1667, 0.8333, 0.3871], ["Ga", 0.0, 0.0, 0.3871], ["Ga", 0.1667, 0.3333, 0.3871], ["Ga", 0.3333, 0.6667, 0.3871], ["Ga", 0.3333, 0.1667, 0.3871], ["Ga", 0.5, 0.5, 0.3871], ["Ga", 0.6667, 0.8333, 0.3871], ["Ga", 0.5, 0.0, 0.3871], ["Ga", 0.6667, 0.3333, 0.3871], ["Ga", 0.8333, 0.6667, 0.3871], ["Ga", 0.8333, 0.1667, 0.3871], ["N", 0.1667, 0.6667, 0.3731], ["N", 0.3333, 1.0, 0.3731], ["N", 0.1667, 0.1667, 0.3731], ["N", 0.3333, 0.5, 0.3731], ["N", 0.5, 0.8333, 0.3731], ["N", 0.5, 0.3333, 0.3731], ["N", 0.6667, 0.6667, 0.3731], ["N", 0.8333, 1.0, 0.3731], ["N", 0.6667, 0.1667, 0.3731], ["N", 0.8333, 0.5, 0.3731], ["N", 0.0, 0.8333, 0.3731], ["N", 1.0, 0.3333, 0.3731], ["H", 0.3333, 1.0, 0.3507], ["H", 0.1667, 0.1667, 0.3507], ["H", 0.3333, 0.5, 0.3507], ["H", 0.5, 0.8333, 0.3507], ["H", 0.6667, 0.6667, 0.3507], ["H", 0.6667, 0.1667, 0.3507], ["H", 0.8333, 0.5, 0.3507], ["H", 0.0, 0.8333, 0.3507], ["H", 1.0, 0.3333, 0.3507], ["Ga", 0.9979, 0.498, 0.0027], ["Ga", 0.1598, 0.8288, 0.9992], ["Ga", 0.9995, 0.9991, 0.9992], ["Ga", 0.1654, 0.3323, 0.9999], ["Ga", 0.3279, 0.6619, 0.9984], ["Ga", 0.3319, 0.1682, 0.9979], ["Ga", 0.4977, 0.5014, 0.9999], ["Ga", 0.6665, 0.8359, 0.0012], ["Ga", 0.4958, 0.9988, 0.9992], ["Ga", 0.6646, 0.3347, 0.0015], ["Ga", 0.8275, 0.6676, 0.0001], ["Ga", 0.8339, 0.1663, 0.0026], ["N", 0.1658, 0.6659, 0.0142], ["N", 0.3293, 0.9986, 0.0124], ["N", 0.166, 0.1659, 0.0137], ["N", 0.331, 0.4995, 0.0141], ["N", 0.4943, 0.8311, 0.0129], ["N", 0.498, 0.3346, 0.0135], ["N", 0.661, 0.6671, 0.0147], ["N", 0.8344, 0.0002, 0.0147], ["N", 0.663, 0.1652, 0.0143], ["N", 0.8309, 0.5017, 0.0145], ["N", 0.9967, 0.8323, 0.0143], ["N", 0.0003, 0.3317, 0.0152], ["Ga", 0.1676, 0.6673, 0.0568], ["Ga", 0.3326, 1.0, 0.0559], ["Ga", 0.1667, 0.1664, 0.0563], ["Ga", 0.3331, 0.5002, 0.0566], ["Ga", 0.4987, 0.8327, 0.0563], ["Ga", 0.4991, 0.3334, 0.0566], ["Ga", 0.6659, 0.6665, 0.0571], ["Ga", 0.8342, 0.9997, 0.0572], ["Ga", 0.6658, 0.1661, 0.0571], ["Ga", 0.833, 0.5008, 0.0572], ["Ga", 0.9998, 0.8334, 0.0567], ["Ga", 0.0009, 0.3331, 0.0576], ["N", 0.0, 0.5, 0.0709], ["N", 0.1667, 0.8333, 0.0709], ["N", 0.0, 0.0, 0.0709], ["N", 0.1667, 0.3333, 0.0709], ["N", 0.3333, 0.6667, 0.0709], ["N", 0.3333, 0.1667, 0.0709], ["N", 0.5, 0.5, 0.0709], ["N", 0.6667, 0.8333, 0.0709], ["N", 0.5, 0.0, 0.0709], ["N", 0.6667, 0.3333, 0.0709], ["N", 0.8333, 0.6667, 0.0709], ["N", 0.8333, 0.1667, 0.0709], ["Ga", 0.0, 0.5, 0.1138], ["Ga", 0.1667, 0.8333, 0.1138], ["Ga", 0.0, 0.0, 0.1138], ["Ga", 0.1667, 0.3333, 0.1138], ["Ga", 0.3333, 0.6667, 0.1138], ["Ga", 0.3333, 0.1667, 0.1138], ["Ga", 0.5, 0.5, 0.1138], ["Ga", 0.6667, 0.8333, 0.1138], ["Ga", 0.5, 0.0, 0.1138], ["Ga", 0.6667, 0.3333, 0.1138], ["Ga", 0.8333, 0.6667, 0.1138], ["Ga", 0.8333, 0.1667, 0.1138], ["N", 0.1667, 0.6667, 0.1278], ["N", 0.3333, 1.0, 0.1278], ["N", 0.1667, 0.1667, 0.1278], ["N", 0.3333, 0.5, 0.1278], ["N", 0.5, 0.8333, 0.1278], ["N", 0.5, 0.3333, 0.1278], ["N", 0.6667, 0.6667, 0.1278], ["N", 0.8333, 1.0, 0.1278], ["N", 0.6667, 0.1667, 0.1278], ["N", 0.8333, 0.5, 0.1278], ["N", 0.0, 0.8333, 0.1278], ["N", 1.0, 0.3333, 0.1278], ["Ga", 0.1667, 0.6667, 0.1707], ["Ga", 0.3333, 1.0, 0.1707], ["Ga", 0.1667, 0.1667, 0.1707], ["Ga", 0.3333, 0.5, 0.1707], ["Ga", 0.5, 0.8333, 0.1707], ["Ga", 0.5, 0.3333, 0.1707], ["Ga", 0.6667, 0.6667, 0.1707], ["Ga", 0.8333, 1.0, 0.1707], ["Ga", 0.6667, 0.1667, 0.1707], ["Ga", 0.8333, 0.5, 0.1707], ["Ga", 0.0, 0.8333, 0.1707], ["Ga", 1.0, 0.3333, 0.1707], ["N", 0.0, 0.5, 0.1847], ["N", 0.1667, 0.8333, 0.1847], ["N", 0.0, 0.0, 0.1847], ["N", 0.1667, 0.3333, 0.1847], ["N", 0.3333, 0.6667, 0.1847], ["N", 0.3333, 0.1667, 0.1847], ["N", 0.5, 0.5, 0.1847], ["N", 0.6667, 0.8333, 0.1847], ["N", 0.5, 0.0, 0.1847], ["N", 0.6667, 0.3333, 0.1847], ["N", 0.8333, 0.6667, 0.1847], ["N", 0.8333, 0.1667, 0.1847], ["Ga", 0.0, 0.5, 0.2276], ["Ga", 0.1667, 0.8333, 0.2276], ["Ga", 0.0, 0.0, 0.2276], ["Ga", 0.1667, 0.3333, 0.2276], ["Ga", 0.3333, 0.6667, 0.2276], ["Ga", 0.3333, 0.1667, 0.2276], ["Ga", 0.5, 0.5, 0.2276], ["Ga", 0.6667, 0.8333, 0.2276], ["Ga", 0.5, 0.0, 0.2276], ["Ga", 0.6667, 0.3333, 0.2276], ["Ga", 0.8333, 0.6667, 0.2276], ["Ga", 0.8333, 0.1667, 0.2276], ["N", 0.1667, 0.6667, 0.2416], ["N", 0.3333, 1.0, 0.2416], ["N", 0.1667, 0.1667, 0.2416], ["N", 0.3333, 0.5, 0.2416], ["N", 0.5, 0.8333, 0.2416], ["N", 0.5, 0.3333, 0.2416], ["N", 0.6667, 0.6667, 0.2416], ["N", 0.8333, 1.0, 0.2416], ["N", 0.6667, 0.1667, 0.2416], ["N", 0.8333, 0.5, 0.2416], ["N", 0.0, 0.8333, 0.2416], ["N", 1.0, 0.3333, 0.2416], ["H", 0.3333, 1.0, 0.264], ["H", 0.1667, 0.1667, 0.264], ["H", 0.3333, 0.5, 0.264], ["H", 0.5, 0.8333, 0.264], ["H", 0.6667, 0.6667, 0.264], ["H", 0.6667, 0.1667, 0.264], ["H", 0.8333, 0.5, 0.264], ["H", 0.0, 0.8333, 0.264], ["H", 1.0, 0.3333, 0.264], ["O", 0.7786, 0.4713, 0.6997], ["O", 0.07, 0.7195, 0.7063], ["O", 0.9002, 0.4593, 0.911], ["O", 0.4827, 0.4153, 0.7031], ["O", 0.9807, 0.4678, 0.9628], ["O", 0.4496, 0.6181, 0.9082], ["Ti", 0.3571, 0.5236, 0.6714], ["O", 0.0114, 0.891, 0.8449], ["O", 0.0722, 0.4097, 0.8443], ["O", 0.0119, 1.0, 0.959], ["Ti", 0.4448, 0.7597, 0.7643], ["O", 0.9591, 0.0834, 0.8192], ["Ti", 0.7086, 0.6815, 0.7815], ["O", 0.8979, 0.8547, 0.7168], ["O", 0.634, 0.9051, 0.9075], ["Ti", 0.5035, 0.5384, 0.7342], ["Ti", 0.5399, 0.8373, 0.6805], ["O", 0.5274, 0.0021, 0.6552], ["Ti", 0.3334, 0.4887, 0.9376], ["Ti", 0.3784, 0.2228, 0.7237], ["Ti", 0.388, 0.3653, 0.7969], ["O", 0.6978, 0.0295, 0.7916], ["O", 0.151, 0.503, 0.8977], ["O", 0.3543, 0.5634, 0.7523], ["O", 0.2772, 0.977, 0.8468], ["O", 0.005, 0.5187, 0.6564], ["O", 0.1924, 0.3597, 0.6572], ["O", 0.6758, 0.342, 0.6528], ["O", 0.348, 0.6617, 0.6514], ["Ti", 0.6003, 0.125, 0.7765], ["O", 0.2868, 0.0762, 0.903], ["O", 0.1264, 0.7911, 0.9599], ["O", 0.4808, 0.6465, 0.6996], ["O", 0.8308, 0.3671, 0.8612], ["O", 0.8971, 0.1074, 0.7349], ["O", 0.7828, 0.5567, 0.8462], ["Y", 0.1709, 0.0459, 0.8123], ["O", 0.9814, 0.3084, 0.7918], ["Ti", 0.5785, 0.919, 0.8704], ["Ti", 0.1823, 0.5373, 0.7378], ["O", 0.3453, 0.1823, 0.9579], ["O", 0.8566, 0.6416, 0.7867], ["O", 0.4133, 0.7645, 0.8597], ["Ti", 0.4129, 0.0397, 0.6798], ["O", 0.6449, 0.8274, 0.6525], ["Y", 0.8942, 0.6053, 0.7372], ["O", 0.1141, 0.3478, 0.7367], ["O", 0.49, 0.5211, 0.9588], ["O", 0.0432, 0.6593, 0.8251], ["Ti", 0.7673, 0.4929, 0.8859], ["Ti", 0.4988, 0.1396, 0.8345], ["O", 0.7919, 0.6566, 0.903], ["Ti", 0.9294, 0.2821, 0.7505], ["Y", 0.8885, 0.4256, 0.8158], ["Ti", 0.7834, 0.9512, 0.8091], ["O", 0.4983, 0.9506, 0.7538], ["O", 0.8255, 0.1707, 0.9616], ["Ti", 0.8183, 0.3288, 0.9434], ["O", 0.9443, 0.191, 0.8869], ["Ti", 0.9633, 0.0624, 0.8646], ["O", 0.4861, 0.4897, 0.6517], ["O", 0.1397, 0.1907, 0.8522], ["Ti", 0.9765, 0.3695, 0.8802], ["Y", 0.0846, 0.9356, 0.6885], ["O", 0.7471, 0.9587, 0.8519], ["Ti", 0.9023, 0.7107, 0.8274], ["Y", 0.3174, 0.5155, 0.8698], ["Y", 0.169, 0.1648, 0.9301], ["Y", 0.4937, 0.1843, 0.9255], ["Ti", 0.1075, 0.2894, 0.817], ["O", 0.0073, 0.0358, 0.6586], ["O", 0.7528, 0.7624, 0.8191], ["O", 0.3607, 0.8389, 0.6919], ["O", 0.2658, 0.736, 0.7515], ["O", 0.1594, 0.8205, 0.6545], ["O", 0.2883, 0.3621, 0.9067], ["O", 0.6541, 0.2527, 0.8118], ["O", 0.6089, 0.7492, 0.7533], ["O", 0.5474, 0.0658, 0.8667], ["O", 0.6734, 0.3331, 0.9602], ["Ti", 0.1791, 0.6983, 0.6806], ["O", 0.5119, 0.0086, 0.9574], ["O", 0.3252, 0.1012, 0.6552], ["O", 0.6838, 0.5814, 0.7426], ["O", 0.6655, 0.9241, 0.7077], ["O", 0.8012, 0.6824, 0.9612], ["O", 0.4078, 0.3573, 0.7538], ["O", 0.3983, 0.2327, 0.8199], ["O", 0.0169, 0.9855, 0.8963], ["O", 0.0046, 0.4961, 0.753], ["O", 0.5984, 0.3662, 0.895], ["O", 0.2066, 0.1729, 0.7079], ["Y", 0.2774, 0.7949, 0.8234], ["O", 0.5493, 0.5339, 0.7948], ["Ti", 0.7942, 0.9148, 0.7347], ["O", 0.198, 0.9046, 0.7823], ["Ti", 0.6671, 0.0173, 0.941], ["O", 0.8596, 0.2226, 0.655], ["O", 0.6761, 0.8702, 0.9611], ["O", 0.3015, 0.4345, 0.8225], ["O", 0.8413, 0.8933, 0.774], ["O", 0.1105, 0.7825, 0.8982], ["Ti", 0.6484, 0.4702, 0.6744], ["Ti", 0.1602, 0.9415, 0.8792], ["Ti", 0.8512, 0.3675, 0.6751], ["O", 0.419, 0.7414, 0.8012], ["O", 0.2035, 0.5507, 0.6981], ["O", 0.7488, 0.2594, 0.7573], ["O", 0.6987, 0.1792, 0.9184], ["O", 0.1849, 0.3369, 0.9596], ["O", 0.2993, 0.6286, 0.9575], ["Ti", 0.3175, 0.938, 0.7517], ["O", 0.1913, 0.2303, 0.7892], ["O", 0.4558, 0.0065, 0.8088], ["Y", 0.13, 0.6309, 0.9319], ["O", 0.5101, 0.1958, 0.7005], ["Y", 0.9741, 0.815, 0.9341], ["Y", 0.0342, 0.2158, 0.6907], ["Y", 0.646, 0.6983, 0.9301], ["O", 0.2776, 0.9949, 0.7161], ["O", 0.7693, 0.6235, 0.6546], ["O", 0.9094, 0.3219, 0.7068], ["O", 0.4359, 0.1356, 0.759]]}, "structure_after_r2scan": {"lattice_angstrom": [[9.567, 5.524, 0.0], [-9.567, 5.524, 0.0], [0.0, 0.0, 45.642]], "sites_fractional": [["Ga", 0.003, 0.5025, 0.6151], ["Ga", 0.1661, 0.833, 0.6152], ["Ga", 0.0007, 0.0065, 0.6184], ["Ga", 0.1703, 0.3347, 0.6162], ["Ga", 0.3371, 0.668, 0.611], ["Ga", 0.3325, 0.1585, 0.6165], ["Ga", 0.4999, 0.4993, 0.6113], ["Ga", 0.667, 0.8329, 0.6137], ["Ga", 0.5041, 0.9986, 0.6141], ["Ga", 0.668, 0.3323, 0.6113], ["Ga", 0.828, 0.6635, 0.6153], ["Ga", 0.836, 0.1707, 0.617], ["N", 0.1677, 0.6676, 0.6007], ["N", 0.3348, 0.9958, 0.6005], ["N", 0.1704, 0.1677, 0.6022], ["N", 0.3321, 0.4982, 0.5992], ["N", 0.5022, 0.8345, 0.599], ["N", 0.4969, 0.3276, 0.6005], ["N", 0.6665, 0.6671, 0.5993], ["N", 0.8354, 0.0042, 0.602], ["N", 0.6698, 0.1657, 0.6004], ["N", 0.8369, 0.5022, 0.6002], ["N", 0.9974, 0.8351, 0.603], ["N", 0.004, 0.3356, 0.6016], ["Ga", 0.1661, 0.6669, 0.5578], ["Ga", 0.3336, 0.9995, 0.558], ["Ga", 0.1673, 0.1668, 0.559], ["Ga", 0.3322, 0.4988, 0.5571], ["Ga", 0.5008, 0.8342, 0.557], ["Ga", 0.4985, 0.3314, 0.5576], ["Ga", 0.6673, 0.6674, 0.5572], ["Ga", 0.8345, 0.0014, 0.5588], ["Ga", 0.6676, 0.1658, 0.5577], ["Ga", 0.8346, 0.5013, 0.5577], ["Ga", 0.9993, 0.8342, 0.5591], ["Ga", 0.0007, 0.3335, 0.5586], ["N", 0.0, 0.5, 0.5438], ["N", 0.1667, 0.8333, 0.5438], ["N", 0.0, 0.0, 0.5438], ["N", 0.1667, 0.3333, 0.5438], ["N", 0.3333, 0.6667, 0.5438], ["N", 0.3333, 0.1667, 0.5438], ["N", 0.5, 0.5, 0.5438], ["N", 0.6667, 0.8333, 0.5438], ["N", 0.5, 0.0, 0.5438], ["N", 0.6667, 0.3333, 0.5438], ["N", 0.8333, 0.6667, 0.5438], ["N", 0.8333, 0.1667, 0.5438], ["Ga", 0.0, 0.5, 0.5009], ["Ga", 0.1667, 0.8333, 0.5009], ["Ga", 0.0, 0.0, 0.5009], ["Ga", 0.1667, 0.3333, 0.5009], ["Ga", 0.3333, 0.6667, 0.5009], ["Ga", 0.3333, 0.1667, 0.5009], ["Ga", 0.5, 0.5, 0.5009], ["Ga", 0.6667, 0.8333, 0.5009], ["Ga", 0.5, 0.0, 0.5009], ["Ga", 0.6667, 0.3333, 0.5009], ["Ga", 0.8333, 0.6667, 0.5009], ["Ga", 0.8333, 0.1667, 0.5009], ["N", 0.1667, 0.6667, 0.4869], ["N", 0.3333, 1.0, 0.4869], ["N", 0.1667, 0.1667, 0.4869], ["N", 0.3333, 0.5, 0.4869], ["N", 0.5, 0.8333, 0.4869], ["N", 0.5, 0.3333, 0.4869], ["N", 0.6667, 0.6667, 0.4869], ["N", 0.8333, 1.0, 0.4869], ["N", 0.6667, 0.1667, 0.4869], ["N", 0.8333, 0.5, 0.4869], ["N", 0.0, 0.8333, 0.4869], ["N", 1.0, 0.3333, 0.4869], ["Ga", 0.1667, 0.6667, 0.444], ["Ga", 0.3333, 1.0, 0.444], ["Ga", 0.1667, 0.1667, 0.444], ["Ga", 0.3333, 0.5, 0.444], ["Ga", 0.5, 0.8333, 0.444], ["Ga", 0.5, 0.3333, 0.444], ["Ga", 0.6667, 0.6667, 0.444], ["Ga", 0.8333, 1.0, 0.444], ["Ga", 0.6667, 0.1667, 0.444], ["Ga", 0.8333, 0.5, 0.444], ["Ga", 0.0, 0.8333, 0.444], ["Ga", 1.0, 0.3333, 0.444], ["N", 0.0, 0.5, 0.43], ["N", 0.1667, 0.8333, 0.43], ["N", 0.0, 0.0, 0.43], ["N", 0.1667, 0.3333, 0.43], ["N", 0.3333, 0.6667, 0.43], ["N", 0.3333, 0.1667, 0.43], ["N", 0.5, 0.5, 0.43], ["N", 0.6667, 0.8333, 0.43], ["N", 0.5, 0.0, 0.43], ["N", 0.6667, 0.3333, 0.43], ["N", 0.8333, 0.6667, 0.43], ["N", 0.8333, 0.1667, 0.43], ["Ga", 0.0, 0.5, 0.3871], ["Ga", 0.1667, 0.8333, 0.3871], ["Ga", 0.0, 0.0, 0.3871], ["Ga", 0.1667, 0.3333, 0.3871], ["Ga", 0.3333, 0.6667, 0.3871], ["Ga", 0.3333, 0.1667, 0.3871], ["Ga", 0.5, 0.5, 0.3871], ["Ga", 0.6667, 0.8333, 0.3871], ["Ga", 0.5, 0.0, 0.3871], ["Ga", 0.6667, 0.3333, 0.3871], ["Ga", 0.8333, 0.6667, 0.3871], ["Ga", 0.8333, 0.1667, 0.3871], ["N", 0.1667, 0.6667, 0.3731], ["N", 0.3333, 1.0, 0.3731], ["N", 0.1667, 0.1667, 0.3731], ["N", 0.3333, 0.5, 0.3731], ["N", 0.5, 0.8333, 0.3731], ["N", 0.5, 0.3333, 0.3731], ["N", 0.6667, 0.6667, 0.3731], ["N", 0.8333, 1.0, 0.3731], ["N", 0.6667, 0.1667, 0.3731], ["N", 0.8333, 0.5, 0.3731], ["N", 0.0, 0.8333, 0.3731], ["N", 1.0, 0.3333, 0.3731], ["H", 0.3333, 1.0, 0.3507], ["H", 0.1667, 0.1667, 0.3507], ["H", 0.3333, 0.5, 0.3507], ["H", 0.5, 0.8333, 0.3507], ["H", 0.6667, 0.6667, 0.3507], ["H", 0.6667, 0.1667, 0.3507], ["H", 0.8333, 0.5, 0.3507], ["H", 0.0, 0.8333, 0.3507], ["H", 1.0, 0.3333, 0.3507], ["Ga", 0.9986, 0.4984, 0.0027], ["Ga", 0.1612, 0.8294, 0.9994], ["Ga", 0.0016, 0.0007, 0.999], ["Ga", 0.1671, 0.333, 0.9997], ["Ga", 0.3287, 0.6623, 0.9987], ["Ga", 0.3338, 0.169, 0.9979], ["Ga", 0.4988, 0.5025, 0.0002], ["Ga", 0.6674, 0.8366, 0.001], ["Ga", 0.4978, 0.9998, 0.9991], ["Ga", 0.6663, 0.3355, 0.0013], ["Ga", 0.8293, 0.6697, 0.0004], ["Ga", 0.835, 0.1668, 0.0025], ["N", 0.1664, 0.6661, 0.0143], ["N", 0.3312, 0.9994, 0.0123], ["N", 0.1681, 0.1671, 0.0136], ["N", 0.3321, 0.5, 0.0143], ["N", 0.4955, 0.832, 0.013], ["N", 0.4998, 0.3357, 0.0135], ["N", 0.6623, 0.6683, 0.0148], ["N", 0.8358, 0.0008, 0.0145], ["N", 0.6647, 0.1662, 0.0143], ["N", 0.8319, 0.5027, 0.0144], ["N", 0.9987, 0.834, 0.0144], ["N", 0.0016, 0.3321, 0.0151], ["Ga", 0.1675, 0.6673, 0.0569], ["Ga", 0.3329, 0.0001, 0.0559], ["Ga", 0.167, 0.1666, 0.0563], ["Ga", 0.3331, 0.5002, 0.0567], ["Ga", 0.4988, 0.8328, 0.0563], ["Ga", 0.4993, 0.3336, 0.0565], ["Ga", 0.6659, 0.6667, 0.0571], ["Ga", 0.8345, 0.9998, 0.0571], ["Ga", 0.6659, 0.1662, 0.057], ["Ga", 0.833, 0.5009, 0.0571], ["Ga", 0.0, 0.8337, 0.0567], ["Ga", 0.0011, 0.3331, 0.0574], ["N", 0.0, 0.5, 0.0709], ["N", 0.1667, 0.8333, 0.0709], ["N", 0.0, 0.0, 0.0709], ["N", 0.1667, 0.3333, 0.0709], ["N", 0.3333, 0.6667, 0.0709], ["N", 0.3333, 0.1667, 0.0709], ["N", 0.5, 0.5, 0.0709], ["N", 0.6667, 0.8333, 0.0709], ["N", 0.5, 0.0, 0.0709], ["N", 0.6667, 0.3333, 0.0709], ["N", 0.8333, 0.6667, 0.0709], ["N", 0.8333, 0.1667, 0.0709], ["Ga", 0.0, 0.5, 0.1138], ["Ga", 0.1667, 0.8333, 0.1138], ["Ga", 0.0, 0.0, 0.1138], ["Ga", 0.1667, 0.3333, 0.1138], ["Ga", 0.3333, 0.6667, 0.1138], ["Ga", 0.3333, 0.1667, 0.1138], ["Ga", 0.5, 0.5, 0.1138], ["Ga", 0.6667, 0.8333, 0.1138], ["Ga", 0.5, 0.0, 0.1138], ["Ga", 0.6667, 0.3333, 0.1138], ["Ga", 0.8333, 0.6667, 0.1138], ["Ga", 0.8333, 0.1667, 0.1138], ["N", 0.1667, 0.6667, 0.1278], ["N", 0.3333, 1.0, 0.1278], ["N", 0.1667, 0.1667, 0.1278], ["N", 0.3333, 0.5, 0.1278], ["N", 0.5, 0.8333, 0.1278], ["N", 0.5, 0.3333, 0.1278], ["N", 0.6667, 0.6667, 0.1278], ["N", 0.8333, 1.0, 0.1278], ["N", 0.6667, 0.1667, 0.1278], ["N", 0.8333, 0.5, 0.1278], ["N", 0.0, 0.8333, 0.1278], ["N", 1.0, 0.3333, 0.1278], ["Ga", 0.1667, 0.6667, 0.1707], ["Ga", 0.3333, 1.0, 0.1707], ["Ga", 0.1667, 0.1667, 0.1707], ["Ga", 0.3333, 0.5, 0.1707], ["Ga", 0.5, 0.8333, 0.1707], ["Ga", 0.5, 0.3333, 0.1707], ["Ga", 0.6667, 0.6667, 0.1707], ["Ga", 0.8333, 1.0, 0.1707], ["Ga", 0.6667, 0.1667, 0.1707], ["Ga", 0.8333, 0.5, 0.1707], ["Ga", 0.0, 0.8333, 0.1707], ["Ga", 1.0, 0.3333, 0.1707], ["N", 0.0, 0.5, 0.1847], ["N", 0.1667, 0.8333, 0.1847], ["N", 0.0, 0.0, 0.1847], ["N", 0.1667, 0.3333, 0.1847], ["N", 0.3333, 0.6667, 0.1847], ["N", 0.3333, 0.1667, 0.1847], ["N", 0.5, 0.5, 0.1847], ["N", 0.6667, 0.8333, 0.1847], ["N", 0.5, 0.0, 0.1847], ["N", 0.6667, 0.3333, 0.1847], ["N", 0.8333, 0.6667, 0.1847], ["N", 0.8333, 0.1667, 0.1847], ["Ga", 0.0, 0.5, 0.2276], ["Ga", 0.1667, 0.8333, 0.2276], ["Ga", 0.0, 0.0, 0.2276], ["Ga", 0.1667, 0.3333, 0.2276], ["Ga", 0.3333, 0.6667, 0.2276], ["Ga", 0.3333, 0.1667, 0.2276], ["Ga", 0.5, 0.5, 0.2276], ["Ga", 0.6667, 0.8333, 0.2276], ["Ga", 0.5, 0.0, 0.2276], ["Ga", 0.6667, 0.3333, 0.2276], ["Ga", 0.8333, 0.6667, 0.2276], ["Ga", 0.8333, 0.1667, 0.2276], ["N", 0.1667, 0.6667, 0.2416], ["N", 0.3333, 1.0, 0.2416], ["N", 0.1667, 0.1667, 0.2416], ["N", 0.3333, 0.5, 0.2416], ["N", 0.5, 0.8333, 0.2416], ["N", 0.5, 0.3333, 0.2416], ["N", 0.6667, 0.6667, 0.2416], ["N", 0.8333, 1.0, 0.2416], ["N", 0.6667, 0.1667, 0.2416], ["N", 0.8333, 0.5, 0.2416], ["N", 0.0, 0.8333, 0.2416], ["N", 1.0, 0.3333, 0.2416], ["H", 0.3333, 1.0, 0.264], ["H", 0.1667, 0.1667, 0.264], ["H", 0.3333, 0.5, 0.264], ["H", 0.5, 0.8333, 0.264], ["H", 0.6667, 0.6667, 0.264], ["H", 0.6667, 0.1667, 0.264], ["H", 0.8333, 0.5, 0.264], ["H", 0.0, 0.8333, 0.264], ["H", 1.0, 0.3333, 0.264], ["O", 0.7663, 0.4587, 0.6979], ["O", 0.0552, 0.6978, 0.7088], ["O", 0.9053, 0.4583, 0.9108], ["O", 0.4879, 0.4118, 0.703], ["O", 0.9819, 0.4677, 0.963], ["O", 0.4539, 0.6243, 0.9092], ["Ti", 0.3556, 0.5206, 0.6716], ["O", 0.0232, 0.8936, 0.8449], ["O", 0.0983, 0.4182, 0.8452], ["O", 0.019, 0.0042, 0.9589], ["Ti", 0.4578, 0.7638, 0.7632], ["O", 0.9742, 0.0809, 0.8183], ["Ti", 0.7274, 0.6846, 0.7791], ["O", 0.8948, 0.8857, 0.7115], ["O", 0.6452, 0.9087, 0.9065], ["Ti", 0.5138, 0.5373, 0.7343], ["Ti", 0.5316, 0.8313, 0.6794], ["O", 0.5212, 0.9931, 0.6547], ["Ti", 0.3366, 0.4927, 0.9378], ["Ti", 0.3821, 0.2223, 0.7228], ["Ti", 0.4025, 0.37, 0.797], ["O", 0.7246, 0.0492, 0.7886], ["O", 0.1581, 0.5041, 0.8988], ["O", 0.3625, 0.5615, 0.7532], ["O", 0.2902, 0.9789, 0.8466], ["O", 0.0036, 0.5161, 0.6566], ["O", 0.1903, 0.3587, 0.6573], ["O", 0.6732, 0.3379, 0.6517], ["O", 0.3528, 0.6608, 0.6516], ["Ti", 0.6136, 0.1353, 0.7768], ["O", 0.2927, 0.0771, 0.9029], ["O", 0.1294, 0.792, 0.96], ["O", 0.4799, 0.64, 0.6998], ["O", 0.8539, 0.386, 0.8593], ["O", 0.8883, 0.1157, 0.7337], ["O", 0.7909, 0.5674, 0.8471], ["Y", 0.1854, 0.05, 0.8125], ["O", 0.9897, 0.3007, 0.7942], ["Ti", 0.5901, 0.9207, 0.8692], ["Ti", 0.1949, 0.5379, 0.739], ["O", 0.3503, 0.1832, 0.9579], ["O", 0.8607, 0.6247, 0.7869], ["O", 0.4228, 0.768, 0.8594], ["Ti", 0.408, 0.0315, 0.6795], ["O", 0.6465, 0.8274, 0.653], ["Y", 0.8738, 0.5363, 0.7384], ["O", 0.1175, 0.344, 0.7372], ["O", 0.4929, 0.5244, 0.9593], ["O", 0.0557, 0.6642, 0.8254], ["Ti", 0.7777, 0.4959, 0.8858], ["Ti", 0.5137, 0.1448, 0.8349], ["O", 0.7978, 0.6552, 0.9039], ["Ti", 0.9422, 0.2826, 0.7535], ["Y", 0.9025, 0.4339, 0.8124], ["Ti", 0.7993, 0.9571, 0.8065], ["O", 0.5112, 0.9565, 0.7548], ["O", 0.8274, 0.1704, 0.9615], ["Ti", 0.8219, 0.3286, 0.9429], ["O", 0.9509, 0.1928, 0.8846], ["Ti", 0.9685, 0.0591, 0.8638], ["O", 0.4833, 0.4843, 0.6515], ["O", 0.1501, 0.1894, 0.852], ["Ti", 0.9891, 0.3751, 0.8791], ["Y", 0.0853, 0.9361, 0.6883], ["O", 0.7571, 0.9589, 0.8497], ["Ti", 0.9128, 0.7122, 0.827], ["Y", 0.3266, 0.5205, 0.8704], ["Y", 0.177, 0.1685, 0.9297], ["Y", 0.4986, 0.1851, 0.9254], ["Ti", 0.1244, 0.2917, 0.8186], ["O", 0.0151, 0.0409, 0.658], ["O", 0.7723, 0.7693, 0.8167], ["O", 0.3523, 0.8324, 0.6919], ["O", 0.2811, 0.74, 0.7507], ["O", 0.1511, 0.8137, 0.6557], ["O", 0.2969, 0.3664, 0.9069], ["O", 0.6682, 0.2594, 0.8126], ["O", 0.617, 0.7466, 0.7518], ["O", 0.5606, 0.0684, 0.8668], ["O", 0.6774, 0.3334, 0.96], ["Ti", 0.1662, 0.6874, 0.6822], ["O", 0.5166, 0.0114, 0.9574], ["O", 0.3209, 0.0963, 0.6554], ["O", 0.6983, 0.5827, 0.741], ["O", 0.6482, 0.9219, 0.708], ["O", 0.8069, 0.6898, 0.9616], ["O", 0.4161, 0.3566, 0.7533], ["O", 0.4127, 0.2367, 0.8198], ["O", 0.0239, 0.9875, 0.8959], ["O", 0.0323, 0.4999, 0.7601], ["O", 0.609, 0.3643, 0.8942], ["O", 0.2097, 0.1742, 0.7079], ["Y", 0.2895, 0.7998, 0.822], ["O", 0.5627, 0.5405, 0.7919], ["Ti", 0.7871, 0.9219, 0.7328], ["O", 0.219, 0.9094, 0.7836], ["Ti", 0.6704, 0.0184, 0.9406], ["O", 0.8593, 0.2177, 0.6568], ["O", 0.6756, 0.8701, 0.961], ["O", 0.3202, 0.4374, 0.8234], ["O", 0.8492, 0.8958, 0.7713], ["O", 0.116, 0.784, 0.8984], ["Ti", 0.6444, 0.4679, 0.6721], ["Ti", 0.1686, 0.9416, 0.8787], ["Ti", 0.8498, 0.3658, 0.6754], ["O", 0.438, 0.7517, 0.8003], ["O", 0.2058, 0.5487, 0.6987], ["O", 0.7717, 0.2945, 0.7604], ["O", 0.7023, 0.1788, 0.9181], ["O", 0.1885, 0.3376, 0.9595], ["O", 0.2992, 0.6291, 0.9582], ["Ti", 0.3302, 0.9411, 0.7515], ["O", 0.2072, 0.236, 0.7898], ["O", 0.4769, 0.015, 0.8087], ["Y", 0.1313, 0.6304, 0.9321], ["O", 0.5097, 0.1868, 0.7001], ["Y", 0.9803, 0.8192, 0.9341], ["Y", 0.0327, 0.2128, 0.6908], ["Y", 0.6505, 0.6988, 0.9304], ["O", 0.2766, 0.9921, 0.7169], ["O", 0.7701, 0.6229, 0.654], ["O", 0.9187, 0.3474, 0.709], ["O", 0.4518, 0.1406, 0.7587]]}, "definitions": "The barrier for holes is the channel's valence edge less the insulator's, and that for electrons is the insulator's conduction edge less the channel's. By our own rule, the glass's valence edge passes over one filled level for every 20 anions, which in oxides usually puts it 0.2 to 0.7 eV under the highest, and with nitrogen can put it further. Its conduction edge passes over up to as many empty levels that are spread over fewer than ten atoms.", "run_times": ["r²SCAN and HSE06 on the channel's crystal (4 atoms): 11 s on 16 vCPUs (Intel Xeon).", "melt, quench and vibrations of the glass with PET-MAD, 6 runs (97 atoms): 1,514 to 4,468 s each on 4 vCPUs (AMD EPYC).", "r²SCAN relaxation of the glass in the DFT code, 6 runs (97 atoms): 209 to 408 s each on 16 vCPUs (AMD EPYC).", "levels of the glass in the DFT code, once with HSE06 and twice with dielectric-dependent PBE0, 6 runs (97 atoms): 216 to 552 s each on 16 vCPUs (AMD EPYC, Intel Xeon).", "melt and quench of the insulator on the channel with PET-MAD, 10 runs (291 atoms): 898 to 1,803 s each on 16 vCPUs (AMD EPYC, Intel Xeon).", "r²SCAN relaxation of the stack in the DFT code, 10 runs (381 atoms): 363 to 919 s each on 16 vCPUs (AMD EPYC, Intel Xeon)."]}